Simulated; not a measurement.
{"step": "SiCl2N(CH3)2* → SiClN(CH3)2* + Cl*", "face": "C49-TiSi₂(021)", "about": "Part of a network of reactions for the thermal atomic layer deposition of TiSi2 on itself. The slab was cut from the crystal at rev-vdW-DF2's lattice (a = 3.537, b = 13.585, c = 3.572 Å), and is 8.6 Å thick, with its lowest 56% of atoms held and Si outermost. In rev-vdW-DF2 it had the lowest surface energy, by only 0.1%, of 34 endings of 9 low-index faces that aren't polar, each in its smallest cell, at chemical potentials midway between those of the film's equilibria with its two neighbouring solids. In rev-vdW-DF2's tests of this slab with Cl, CO and an adatom, a finer k-mesh than the energies' moved an energy of adsorption by up to 0.010 eV (0.7%), a wider cell (where the site was the same) by 0.01 eV (0.8%), and more held layers by 0.04 eV (3.3%), where the percentages are of those energies' mean size. By rev-vdW-DF2's static energies this ending would take up more Si even at the film's Si-poor limit, so a lone fragment here binds to a face that would probably be partly covered. The solid TiSi2 of a cycle's reactions is the usual form, against which this one's static energy is -0.015 eV an atom in rev-vdW-DF2. The film is taken to be this form of the crystal, though it may grow in another, or be amorphous.", "method": "Plane-wave PAW DFT in our DFT code. rev-vdW-DF2 made the structures and vibrations, from starts that learned potentials proposed, and r²SCAN+rVV10, optB88-vdW and RPBE are single points on those structures. optB88-vdW is close kin to rev-vdW-DF2, so their agreement shows little, and RPBE has no dispersion, so it binds large fragments too weakly. A star marks what is adsorbed. Each fragment is alone in its cell on a clean face, where a film that grows is crowded and rough. Energies are electronic, with no zero-point energy unless they say so. The slab is Ti30Si60, with its lowest 50 atoms held, in a cell of 1.36 nm² by 25 Å, with a dipole correction. Its k-mesh is 2×2 shifted for structures and 3×3 for energies, which are extrapolated from a Gaussian smearing of 0.2 eV. Each energy had a search for lower electronic states. rev-vdW-DF2's also tested for a magnet, and the other methods have spin only where it found one. Wavenumbers are with the slab held still, so by the reduced mass the stretch of a bond to one of its atoms is too low, by up to about half where that atom is much the lighter. Reactants and products are each at their lowest found, and apart, from runs that aren't among those timed here. Atoms count as bonded within 1.22 times the sum of their covalent radii plus 0.1 Å, and hollows of different stacking aren't told apart.", "search": "The learned potential PET-MAD began 18 scans and 40 guesses with the bonds half made, and refined the lowest, which it also tried at 24 other places. Another learned potential climbed from 32 copies of the lowest tops. DFT tried 3 of the lowest paths, and a lower one may exist. Moves between sites and conformers are taken to be faster than the step. One calculator jumped between all these structures, which is the likely cause of any warning on its trajectory's energy.", "known_errors": ["Against 15 barriers of small molecules on Ru, Rh, Ir and NiAl, derived from measurements (three are those of functionals that match molecular beams, one of them RPBE), the mean absolute error was 0.41 eV (46% of the mean size) in rev-vdW-DF2, 0.50 (55%) in r²SCAN+rVV10, 0.35 (39%) in optB88-vdW and 0.16 (18%) in RPBE. On average rev-vdW-DF2 put the 7 from the gas 0.56 eV (77%) too low, the 5 splittings on the surface 0.29 eV (31%) too low and the 3 recombinations 0.28 eV (22%) too high. In rev-vdW-DF2, 29 differences between them of over 0.2 eV (0.87 on average) were 58% off, and 86% had the right sign. So rev-vdW-DF2 missed our pass mark (0.2 eV and 25%, with differences under 50% off and 85% right in sign). RPBE met it. Trends between faces are barely tested. No measured case had a halogen, a precursor or a large ligand, or was on Mo or a silicide.", "A random 162 steps were searched again on PET-MAD alone, about three times as hard and from another seed. In rev-vdW-DF2 its top was over 0.1 eV lower (about 14% of a typical barrier) in 24, and that much higher in 11. Only 10 of the lower ones were converged saddles that lead to the products, and those were at most 0.5 eV lower.", "As a test of the program alone, VASP made r²SCAN+rVV10 single points on the same structures for 1099 steps of smaller fragments without spin. Its barriers differed from our DFT code's by a mean 0.004 eV (0.6% of their mean size), and by at most 0.03."], "outcome": "The top is a saddle that was converged on DFT's forces, with a negative curvature along its mode. DFT relaxations from its two sides gave the structures before and after it. Those could stop at 0.05 eV/Å, so either may be a shelf and no true minimum.", "top_above_the_reactants_eV": {"rev-vdW-DF2": 0.1, "r²SCAN+rVV10": 0.1, "optB88-vdW": 0.16, "RPBE": 0.44, "range": "0.34 eV, 170% of their mean size (0.06 eV without RPBE)"}, "reaction_energy_eV": {"rev-vdW-DF2": -0.64, "r²SCAN+rVV10": -0.78, "optB88-vdW": -0.58, "RPBE": -0.58, "range": "0.20 eV, 31% of their mean size (0.20 eV without RPBE)", "signs": "agree"}, "rates": {"about": "By transition-state theory, at kT/h over the highest in free energy of the top and the two sides, with no tunnelling, diffusion or count of equivalent paths. Where two fragments meet, a constant is per site, and is to be multiplied by both coverages. The adsorbate's atoms vibrate harmonically on a rigid slab, with imaginary modes and those under 50 cm⁻¹ raised to that, which understates the entropy of what is loosely bound.", "°C": [200, 300, 400], "forward": {"rev-vdW-DF2_zero_point_change_to_the_top_eV": -0.02, "rev-vdW-DF2_prefactor_over_the_top_at_300_°C_per_s": "1.7e+12", "log10_rate_constant_per_s": {"rev-vdW-DF2": [11.4, 11.5, 11.6], "r²SCAN+rVV10": [11.4, 11.5, 11.7], "optB88-vdW": [10.7, 11.0, 11.2], "RPBE": [7.7, 8.5, 9.1], "range": [3.7, 3.0, 2.6], "range_without_RPBE": [0.7, 0.5, 0.5]}}, "backward": {"rev-vdW-DF2_zero_point_change_to_the_top_eV": -0.01, "rev-vdW-DF2_prefactor_over_the_top_at_300_°C_per_s": "2.3e+12", "log10_rate_constant_per_s": {"rev-vdW-DF2": [4.7, 6.0, 7.0], "r²SCAN+rVV10": [3.1, 4.7, 5.9], "optB88-vdW": [4.6, 6.0, 7.0], "RPBE": [1.6, 3.5, 4.8], "range": [3.1, 2.5, 2.2], "range_without_RPBE": [1.6, 1.3, 1.1]}}}, "in_rev-vdW-DF2": {"apart": {"SiCl2N(CH3)2*": "N to 1 Si; Si to 1 Si and 1 Ti", "SiClN(CH3)2*": "N to 1 Si; Si to 2 Si and 1 Ti", "Cl*": "Cl to 1 Si and 1 Ti"}, "along_the_path": {"before": {"eV_against_the_top_on_the_structures_mesh": -0.05, "parting_Si10–Cl11_Å": 2.19, "bonded": "N to 1 Si; Si to 2 Si and 1 Ti; Cl to 1 Ti"}, "top": {"eV_against_the_top_on_the_structures_mesh": 0.0, "parting_Si10–Cl11_Å": 2.49, "bonded": "N to 1 Si; Si to 2 Si and 1 Ti; Cl to 1 Si and 1 Ti"}, "after": {"eV_against_the_top_on_the_structures_mesh": -0.05, "parting_Si10–Cl11_Å": 3.29, "bonded": "N to 1 Si; Si to 2 Si and 1 Ti; Cl to 1 Si and 1 Ti"}}, "at_the_top": {"bonds_to_the_slab_Å": {"N5–Si(s)": [1.99], "Si10–Ti(s)": [2.46], "Si10–Si(s)": [2.74, 2.84], "Cl11–Si(s)": [2.43], "Cl11–Ti(s)": [2.65]}, "own_bonds_Å": {"C1–N5": 1.49, "N5–C6": 1.48, "N5–Si10": 1.92, "Si10–Cl11": 2.49, "Si10–Cl12": 2.1}, "bader_charge_e": -0.87, "bader_charges_e": {"C1": 0.25, "N5": -1.49, "C6": 0.28, "Si10": 1.28, "Cl11": -0.67, "Cl12": -0.73}, "work_function_eV": {"clean": 4.95, "with_it": 4.32}, "d_band_centre_of_the_bonded_atoms_when_clean_eV": 1.01, "largest_move_of_a_slab_atom_Å": 0.39, "wavenumbers_cm-1": "34i 73 88 93 127 145 170 184 199 210 226 260 300 303 355 458 504 506 851 993 1066 1088 1137 1195 1376 1402 1417 1422 1439 1442 2925 2932 3000 3003 3017 3042", "structure_Å": "C1 0.00 0.00 2.26; H2 0.29 0.11 3.31; H3 -1.04 -0.37 2.18; H4 0.07 0.98 1.75; N5 0.92 -0.98 1.60; C6 0.89 -2.24 2.39; H7 1.43 -3.04 1.86; H8 -0.15 -2.56 2.54; H9 1.36 -2.06 3.37; Si10 2.53 -0.03 1.18; Cl11 3.93 -2.09 1.28; Cl12 3.16 0.55 3.10; Si(s) 0.53 -1.13 -0.34; Ti(s) 2.35 0.95 -1.07; Si(s) 4.81 1.16 -0.01; Ti(s) 4.99 -1.34 -1.04; Si(s) 3.17 -3.46 -0.57"}}, "run_times": ["a search for a fragment's poses with the learned potential PET-MAD (102 atoms): 560 s on 16 vCPUs (Intel Xeon).", "a search for a step's saddles with the learned potential PET-MAD (102 atoms): 992 s on 16 vCPUs (Intel Xeon).", "rev-vdW-DF2 search for a saddle and its ends in our DFT code, with the learned potential PET-MAD choosing the steps (102 atoms): 710 s on 16 vCPUs (AMD EPYC).", "rev-vdW-DF2 relaxation of a slab in our DFT code (90 atoms): 52 s on 16 vCPUs (Intel Xeon).", "rev-vdW-DF2 single point on a slab in our DFT code, with a search for lower electronic states, 3 runs (90 to 102 atoms): 31 to 283 s each on 16 vCPUs (AMD EPYC, Intel Xeon).", "r²SCAN+rVV10 single point on a slab in our DFT code, with a search for lower electronic states, 2 runs (90 to 102 atoms): 119 to 383 s each on 16 vCPUs (AMD EPYC, Intel Xeon).", "optB88-vdW single point on a slab in our DFT code, with a search for lower electronic states, 2 runs (90 to 102 atoms): 33 to 93 s each on 16 vCPUs (AMD EPYC, Intel Xeon).", "RPBE single point on a slab in our DFT code, with a search for lower electronic states, 2 runs (90 to 102 atoms): 44 to 52 s each on 16 vCPUs (AMD EPYC).", "searches for saddles and their ends with a learned potential, and not DFT (102 atoms): 7 s on one shared H100.", "rev-vdW-DF2 force constants of an adsorbate by finite differences in our DFT code, 2 runs (102 atoms): 748 to 1,205 s each on 16 vCPUs (Intel Xeon)."]}